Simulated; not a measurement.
{"formula": "Cs3NaAu2As2", "space_group": "Pm", "property": "Bader charges", "method": {"name": "r²SCAN+rVV10, with Bader's analysis of the density", "program": "our DFT code", "known_error": "In our tests on over 100 crystals, our DFT code's and VASP's mean charges of an element differed by 0.01 e in the median, and by about 0.3 e at most, in perchlorates, where our DFT code's match a calculation with all the electrons."}, "notes": ["A Bader charge is not an oxidation state: in a salt it's usually smaller, and in an alloy it also counts how the atoms share the space.", "Our own script averages the atoms' charges, and gives any maximum of the density on a bond between two like atoms of a non-metal or metalloid to those atoms.", "The values leave out spin–orbit coupling."], "caution": "The crystal's structure or ground state is in some doubt; see the notes after the results.", "structure": {"cell": {"a": 6.683, "b": 6.296, "c": 6.574, "beta": 105.82}, "sites": [["Cs", "1a", 0, 0, 0], ["Cs", "1a", 0.3321, 0, 0.6408], ["Cs", "1b", 0.6546, 0.5, 0.9243], ["Na", "1b", 0.3821, 0.5, 0.3286], ["Au", "2c", 0.8077, 0.2426, 0.4486], ["As", "1a", 0.5489, 0, 0.2119], ["As", "1b", 0.0791, 0.5, 0.6318]], "relaxed_in": "r²SCAN+rVV10", "starting_structure": "a calculated one from the Open Quantum Materials Database"}, "values": {"mean_charges_e": {"Cs": 0.7, "Na": 0.81, "Au": -0.54, "As": -0.91}, "mean_basin_volumes_Å3": {"Cs": 37.0, "Na": 13.1, "Au": 31.4, "As": 39.5}}, "ground_state": {"method": "r²SCAN+rVV10", "program": "our DFT code", "energy_above_hull_meV_per_atom": 51, "magnetic_order": "none"}, "notes_on_the_results": {"notes": ["The remaining notes are on the crystal's structure and ground state.", "At its size, the gap in r²SCAN+rVV10 is typically 20 to 40% too narrow, by our tests, and can be under half the real one."]}, "run_times": {"this_property": ["Our DFT code, r²SCAN+rVV10 single point with Bader charges (8 atoms, 144 k-points): 46 s on 4 vCPUs (Intel Xeon)."]}}